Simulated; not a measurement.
{"material": "amorphous SiO₂/largely crystalline HfO₂ with an oxide layer of Pr, at 3.6×10¹⁴ cations/cm²", "family": "thinner and thicker dipole layers between amorphous silica and largely crystalline hafnia", "design": {"dopant": "Pr", "codopant": null, "share": 50, "cations": 4}, "added_cations_1e14_per_cm2": {"Pr": 3.63}, "method": "Learned potentials made this structure. NEP89 quenched the two films, and PET-MAD relaxed them, and then, with every mass set to 25 u, melted the middle of the stack at 5000 K, held it at 3200 K for 4.5 ps, cooled it to 1400 K in 9 ps and then to 100 K, and relaxed it. r²SCAN in our DFT code at 500 eV (PAW, Γ point, dipole correction) then relaxed it for up to 12 steps, towards 0.12 eV/Å. Atoms tagged 0 stayed where the potentials put them, and those tagged 2 moved as one body. The undoped stacks' and crystalline oxides' values were calculated beforehand in our DFT code, with the same PAW files. A threshold shift is the vacuum step of a blank, which is the same stack with a layer of HfO₂, less this stack's. The learned potential is poor for open 4f shells, so it melted La in place of Pr, and only the DFT relaxation tells the two apart. There Pr is trivalent, with its 4f electrons held in the core, so their levels are left out of the gap. The blank's layer has as many cations as this one. What HSE06 adds to the blank is taken from a blank with eight. No cell was tested for whether bonds still join the silica to the hafnia.", "check_against_measurements": "At this dose the method failed its check. With La, Al and Y, mean shifts from the blank were 0.165 V off, where predicting no shift gives 0.166, though the three came out in the measured order. From the stack with no layer, which wasn't the check's zero, they were 0.05 V off. The measured values were interpolated or scaled from other doses, and the other elements and quantities are unchecked at this one. No measured shift was compared for Pr.", "limits": "There is no silicon channel, gate metal or fixed charge, and the layer was put at the interface by hand. The potentials have no explicit long-range electrostatics. PET-MAD's energies favour large dipoles more than r²SCAN's do, so it probably exaggerates differences between layers. The slab's free faces can set its gap. The melt's height is fixed by an assumed volume for each oxide, which the added thickness mostly repeats.", "note": "This is one small glass. Its step scatters from glass to glass by 0.6 to 1.2 V, depending on the layer, so only the mean of many is a prediction. A state's shares are as our DFT code divides it among the atoms, and another division would give other shares.", "caution": "Some of these results are doubtful; see the notes after them.", "zero_of_the_shifts": "The blank only adds HfO₂ to HfO₂, which should shift nothing, yet its vacuum step lies 0.21 ± 0.05 V from that of the stack with no layer, for an unknown cause. So the zero of these shifts is unsure by about that much, and those from the blank were mostly more negative than the measured ones.", "threshold_shift_of_all_cells_V": {"mean": -0.309, "standard_error": 0.072, "cells": 127, "mean_from_the_stack_with_no_layer": -0.095}, "r2SCAN": {"vacuum_step_hafnia_less_silica_eV": -1.071, "slab_gap_eV": 3.529, "highest_filled_state_shares": {"O": 0.95, "Si": 0.02, "Hf": 0.0, "Pr": 0.03}, "lowest_empty_state_shares": {"O": 0.44, "Si": 0.0, "Hf": 0.43, "Pr": 0.13}, "threshold_shift_V": 0.154, "largest_force_left_eV_per_angstrom": 0.086, "dopants": {"Pr": {"effective_coordination_number": 5.35, "oxygen_bond_angstrom": 2.406, "share_of_its_oxygens_on_Si": 0.53, "share_of_its_oxygens_on_Hf": 0.63}}, "Si_O_Si_bridges": 43, "oxygens_on_one_Si": 10, "O_O_bonds": 0}, "structure_from_the_learned_potentials": {"cell_angstrom": [10.5, 10.5, 28.0], "elements": "O Si O O O O O O Si Si O O O Si O O O Si O O Si O O O Si Si O Si Si Si Si O O O O O O Si Si O Si O Si O O O O O Si Si O O O Si O O O Si O O Si O Si O O Si Si O O O O O Hf O O O Hf O O O O O O O O O Hf O Hf O O O O O O O Hf O O O O O Hf O Hf O O O Hf O Hf Hf Hf O O O Hf O Hf Hf O O O Hf Hf O Hf O Hf O O Hf O O O Hf O Hf Hf Hf O Hf O O O Pr Pr O Pr O O O O Pr", "tags": "1100001100011111010100011011000110001000100101011100010010010101011010002121112222112222121221221112211112122222121211112112212221221111121221111111111111", "positions_angstrom": [[9.05, 1.454, 12.125], [0.871, 1.014, 9.373], [7.84, 9.416, 5.733], [8.157, 5.403, 7.522], [1.144, 0.239, 5.979], [3.814, 4.537, 5.72], [6.7, 8.915, 10.419], [6.49, 0.9, 9.879], [5.002, 1.686, 6.255], [2.759, 5.348, 6.682], [5.724, 2.92, 5.509], [5.681, 4.564, 12.415], [4.278, 9.8, 9.832], [2.964, 9.462, 10.793], [7.814, 5.571, 11.495], [5.962, 7.188, 12.264], [7.448, 3.324, 9.03], [9.368, 5.207, 11.321], [1.737, 1.59, 8.101], [0.451, 8.766, 12.825], [8.158, 5.497, 5.894], [0.932, 2.723, 5.781], [3.029, 6.828, 6.101], [9.509, 4.997, 9.746], [9.87, 8.122, 11.808], [9.995, 9.21, 8.785], [9.902, 8.6, 10.279], [10.37, 2.323, 11.945], [6.322, 9.556, 6.299], [4.019, 7.942, 6.717], [8.679, 4.283, 8.572], [5.442, 5.784, 10.054], [10.261, 6.498, 11.812], [1.177, 5.092, 6.581], [6.14, 9.698, 7.916], [0.122, 8.522, 5.736], [0.952, 2.119, 13.175], [4.744, 5.787, 8.579], [5.435, 4.437, 5.964], [9.903, 0.354, 8.834], [6.224, 5.779, 11.489], [5.652, 0.36, 5.638], [0.051, 3.935, 6.359], [4.973, 2.176, 12.844], [9.838, 3.474, 7.754], [5.134, 3.054, 10.259], [8.956, 8.503, 7.772], [1.748, 10.404, 10.172], [0.906, 8.606, 14.41], [6.137, 2.334, 9.202], [4.578, 7.365, 8.153], [5.369, 8.294, 5.885], [9.338, 4.465, 5.405], [6.801, 8.591, 11.99], [8.583, 6.984, 5.494], [2.973, 9.179, 6.626], [0.522, 2.172, 10.461], [1.333, 9.26, 6.583], [5.412, 1.902, 7.8], [9.962, 3.947, 12.122], [9.041, 8.372, 6.15], [6.216, 9.627, 13.062], [1.845, 1.586, 6.482], [8.368, 8.317, 12.369], [5.596, 4.886, 7.526], [4.644, 3.366, 11.8], [5.842, 9.944, 9.484], [3.397, 1.702, 6.072], [2.023, 7.424, 14.472], [3.217, 5.222, 8.265], [0.969, 8.95, 8.14], [6.674, 5.241, 5.265], [6.35, 7.819, 22.309], [10.088, 8.264, 15.262], [10.306, 6.08, 22.682], [1.301, 2.831, 19.127], [7.867, 6.053, 17.432], [6.899, 4.053, 17.679], [2.248, 9.576, 22.729], [5.053, 9.568, 22.678], [2.567, 4.321, 20.905], [10.348, 4.332, 20.719], [4.215, 4.509, 16.788], [9.17, 2.745, 18.965], [2.249, 6.07, 22.723], [7.823, 0.822, 20.918], [6.349, 0.819, 22.305], [7.495, 9.572, 22.735], [8.364, 2.739, 16.734], [10.354, 0.823, 20.722], [8.87, 0.815, 17.422], [10.299, 2.583, 22.673], [2.573, 0.821, 20.914], [9.13, 2.505, 14.88], [5.104, 7.813, 20.72], [7.826, 7.826, 20.924], [0.206, 1.157, 18.475], [3.198, 4.042, 11.802], [2.489, 2.661, 15.49], [5.096, 4.318, 20.713], [2.243, 2.575, 22.724], [1.59, 9.907, 15.112], [10.434, 4.329, 18.562], [7.87, 8.079, 17.117], [0.585, 3.149, 14.91], [10.356, 7.837, 20.729], [3.957, 5.513, 14.408], [7.82, 4.327, 20.912], [3.687, 6.07, 21.196], [7.49, 2.572, 22.724], [8.938, 6.076, 21.208], [1.099, 4.324, 22.302], [5.544, 4.539, 15.232], [5.102, 0.815, 20.718], [7.707, 10.112, 15.27], [5.052, 6.064, 22.674], [9.142, 9.456, 16.556], [9.12, 5.916, 19.02], [4.473, 7.58, 18.631], [2.547, 5.869, 15.797], [5.048, 2.571, 22.671], [3.621, 9.366, 18.864], [3.356, 7.526, 16.905], [1.105, 7.826, 22.312], [1.1, 0.825, 22.307], [1.617, 4.877, 17.389], [3.689, 9.572, 21.201], [7.495, 6.069, 22.733], [8.933, 2.576, 21.199], [0.414, 9.695, 17.731], [10.305, 9.584, 22.693], [3.683, 2.572, 21.194], [0.23, 2.592, 16.906], [4.239, 9.998, 15.851], [6.617, 2.846, 15.38], [2.583, 2.967, 17.54], [6.101, 6.433, 18.367], [6.345, 4.32, 22.301], [2.614, 9.658, 17.036], [8.942, 9.576, 21.213], [2.574, 7.824, 20.917], [5.217, 4.445, 18.662], [4.072, 2.83, 18.892], [3.694, 5.893, 19.138], [1.15, 4.998, 14.579], [6.024, 8.606, 15.226], [2.391, 6.113, 12.362], [9.232, 4.633, 16.791], [3.217, 0.899, 13.927], [3.244, 10.02, 12.276], [2.218, 0.975, 17.674], [6.68, 6.064, 15.584], [2.676, 7.866, 10.921], [7.359, 1.336, 13.579]]}, "structure_after_r2SCAN": {"cell_angstrom": [10.5, 10.5, 28.0], "elements": "O Si O O O O O O Si Si O O O Si O O O Si O O Si O O O Si Si O Si Si Si Si O O O O O O Si Si O Si O Si O O O O O Si Si O O O Si O O O Si O O Si O Si O O Si Si O O O O O Hf O O O Hf O O O O O O O O O Hf O Hf O O O O O O O Hf O O O O O Hf O Hf O O O Hf O Hf Hf Hf O O O Hf O Hf Hf O O O Hf Hf O Hf O Hf O O Hf O O O Hf O Hf Hf Hf O Hf O O O Pr Pr O Pr O O O O Pr", "tags": "1100001100011111010100011011000110001000100101011100010010010101011010002121112222112222121221221112211112122222121211112112212221221111121221111111111111", "positions_angstrom": [[8.78, 1.611, 11.825], [0.831, 1.058, 9.354], [7.84, 9.416, 5.733], [8.157, 5.403, 7.522], [1.144, 0.239, 5.979], [3.814, 4.537, 5.72], [6.594, 8.878, 10.311], [6.42, 0.921, 9.899], [5.002, 1.686, 6.255], [2.759, 5.348, 6.682], [5.724, 2.92, 5.509], [5.468, 4.627, 12.428], [4.193, 9.877, 9.78], [2.898, 9.502, 10.77], [7.677, 5.528, 11.57], [5.81, 7.247, 12.225], [7.448, 3.324, 9.03], [9.242, 5.274, 11.339], [1.737, 1.59, 8.101], [0.178, 9.058, 12.64], [8.158, 5.497, 5.894], [0.932, 2.723, 5.781], [3.029, 6.828, 6.101], [9.422, 5.054, 9.768], [9.667, 8.199, 11.75], [9.995, 9.21, 8.785], [9.763, 8.56, 10.214], [10.162, 2.372, 11.776], [6.322, 9.556, 6.299], [4.019, 7.942, 6.717], [8.679, 4.283, 8.572], [5.416, 5.792, 10.049], [10.094, 6.587, 11.828], [1.177, 5.092, 6.581], [6.14, 9.698, 7.916], [0.122, 8.522, 5.736], [0.687, 2.1, 13.026], [4.744, 5.787, 8.579], [5.435, 4.437, 5.964], [9.903, 0.354, 8.834], [6.101, 5.824, 11.513], [5.652, 0.36, 5.638], [0.051, 3.935, 6.359], [4.719, 2.22, 12.67], [9.838, 3.474, 7.754], [5.115, 3.141, 10.192], [8.956, 8.503, 7.772], [1.684, 10.489, 10.21], [0.6, 8.855, 14.21], [6.126, 2.354, 9.192], [4.578, 7.365, 8.153], [5.369, 8.294, 5.885], [9.338, 4.465, 5.405], [6.639, 8.638, 11.89], [8.583, 6.984, 5.494], [2.973, 9.179, 6.626], [0.422, 2.279, 10.346], [1.333, 9.26, 6.583], [5.412, 1.902, 7.8], [9.897, 4.02, 12.109], [9.041, 8.372, 6.15], [6.04, 9.772, 12.826], [1.845, 1.586, 6.482], [8.175, 8.331, 12.311], [5.596, 4.886, 7.526], [4.461, 3.444, 11.663], [5.761, 9.978, 9.453], [3.397, 1.702, 6.072], [1.702, 7.678, 14.203], [3.217, 5.222, 8.265], [0.969, 8.95, 8.14], [6.674, 5.241, 5.265], [5.874, 8.223, 21.915], [9.778, 8.509, 15.062], [9.83, 6.484, 22.288], [0.861, 3.205, 18.786], [7.462, 6.387, 17.046], [6.476, 4.419, 17.269], [1.772, 9.98, 22.336], [4.577, 9.972, 22.285], [2.091, 4.725, 20.512], [9.871, 4.736, 20.325], [3.831, 4.844, 16.429], [8.73, 3.131, 18.57], [1.773, 6.475, 22.33], [7.346, 1.226, 20.524], [5.872, 1.223, 21.912], [7.018, 9.977, 22.341], [7.977, 3.069, 16.369], [9.877, 1.227, 20.328], [8.512, 1.144, 17.085], [9.822, 2.988, 22.279], [2.096, 1.225, 20.52], [8.781, 2.772, 14.537], [4.627, 8.217, 20.327], [7.349, 8.23, 20.531], [-0.197, 1.513, 18.139], [3.03, 4.112, 11.596], [2.138, 2.97, 15.182], [4.62, 4.722, 20.319], [1.766, 2.979, 22.33], [1.246, 10.178, 14.878], [10.013, 4.704, 18.187], [7.42, 8.437, 16.784], [0.24, 3.429, 14.56], [9.879, 8.241, 20.336], [3.622, 5.818, 14.076], [7.343, 4.731, 20.518], [3.211, 6.474, 20.802], [7.014, 2.977, 22.33], [8.461, 6.48, 20.815], [0.623, 4.729, 21.908], [5.213, 4.831, 14.88], [4.626, 1.219, 20.324], [7.394, 10.434, 14.968], [4.576, 6.468, 22.28], [8.767, 9.763, 16.261], [8.7, 6.301, 18.631], [4.138, 7.958, 18.273], [2.234, 6.182, 15.519], [4.572, 2.975, 22.277], [3.223, 9.725, 18.552], [3.065, 7.907, 16.536], [0.629, 8.23, 21.918], [0.623, 1.229, 21.913], [1.222, 5.246, 17.065], [3.212, 9.976, 20.807], [7.018, 6.473, 22.339], [8.456, 2.98, 20.805], [0.037, 10.039, 17.445], [9.828, 9.988, 22.299], [3.207, 2.976, 20.801], [-0.144, 2.966, 16.553], [3.874, 10.402, 15.585], [6.281, 3.129, 15.036], [2.169, 3.321, 17.211], [5.736, 6.771, 18.057], [5.869, 4.724, 21.907], [2.234, 10.025, 16.774], [8.465, 9.98, 20.819], [2.097, 8.228, 20.523], [4.81, 4.824, 18.285], [3.65, 3.214, 18.551], [3.293, 6.299, 18.738], [0.887, 5.262, 14.254], [5.625, 8.93, 14.969], [2.158, 6.186, 12.19], [8.821, 4.975, 16.404], [2.858, 1.126, 13.706], [3.191, 9.976, 12.271], [1.81, 1.339, 17.364], [6.268, 6.418, 15.228], [2.55, 7.925, 10.774], [7.056, 1.544, 13.298]]}, "notes_on_the_results": {"known_limit": "Where our DFT code holds a lanthanide's 4f shell in the core, it uses pslibrary's PAW files with an added f projector. That projector was set by agreement with VASP, so a repeat in VASP isn't wholly independent. "}, "run_times": ["melt and quench of 2 cells with the learned potential PET-MAD, 64 runs (154 atoms): 2,975 to 7,373 s each on 4 vCPUs (AMD EPYC, Intel Xeon).", "r²SCAN relaxation in our DFT code, 128 runs (154 atoms): 126 to 710 s each on 16 vCPUs (AMD EPYC, Intel Xeon).", "HSE06 single point in our DFT code, 4 runs (154 atoms): 412 to 942 s each on 16 vCPUs (AMD EPYC, Intel Xeon)."]}